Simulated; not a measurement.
{"formula": "ZnIn2S4", "space_group": "P-3m1", "property": "lattice thermal conductivity", "of": {"temperature_K": 300}, "method": {"name": "the phonons' Boltzmann equation with three-phonon, four-phonon and isotope scattering, and wave-like tunnelling between branches, on forces from r²SCAN+rVV10", "program": "The DFT code, phono3py 4.13 and FourPhonon 1.3, with our own scripts for the force constants", "known_error": "In our test of r²SCAN+rVV10 near 300 K on 14 crystals of layers or chains, and none of molecules, it was typically a factor of 1.4 from the measured value, and mostly too high."}, "notes": ["The crystal is taken as perfectly ordered, and any mixing of its elements on one kind of site, as in a solid solution, would usually lower the conductivity, and greatly if their masses differ widely.", "The conductivity is a mean over directions, for the perfect lattice as it is at 0 K, whether or not that survives to this temperature.", "The force constants were fitted to the forces in 86 randomly displaced supercells, with Born charges found by perturbation theory with r²SCAN.", "Across weak bonds the value is the least sure: in three layered crystals, other random supercells moved it by 11 to 24%, and the ratio of the best direction to the worst by up to 37%.", "The strongest bonds set the cubic forces' share, which says little of a loosely held atom.", "The carriers' medians are weighted by the heat that each mode carries, and that of the free path needn't be the product of the other two. These medians follow whichever modes still carry the heat, so more scattering can raise them.", "The carriers' speed along a direction is only its part that way, and the figures that name no direction are of the mean.", "Branches are counted from the lowest at each wavevector.", "The phonons' mesh has 507 wavevectors, and a listed mode's share of the heat is that of all its equivalent wavevectors together. The modes nearest Γ also stand for the longer waves that the mesh misses, so their shares, and those of the lowest frequencies, depend on the mesh.", "Tunnelling between branches is in the conductivity, and is left out of the shares of the heat and of the medians.", "An element's sites are numbered in the order in which the structure lists them.", "Wavevectors q are in the reciprocal axes of the conventional cell."], "caution": "Some of these results are doubtful; see the notes after them.", "structure": {"cell": {"a": 3.883, "c": 24.777}, "sites": [["Zn", "2d", "1/3", "2/3", 0.0421], ["In", "2c", 0, 0, 0.2316], ["In", "2d", "1/3", "2/3", 0.6068], ["S", "2d", "1/3", "2/3", 0.1836], ["S", "2d", "1/3", "2/3", 0.4388], ["S", "2d", "1/3", "2/3", 0.703], ["S", "2d", "1/3", "2/3", 0.9384]], "relaxed_in": "r²SCAN+rVV10", "starting_structure": "a calculated one from the Materials Project"}, "values": {"conductivity_W_per_m_K": 4.1, "conductivity_by_axis_W_per_m_K": {"a": 5.7, "b": 5.7, "c": 0.81}, "isotopically_pure_conductivity_W_per_m_K": 4.2, "conductivity_in_100_nm_grains_W_per_m_K": 2.8, "conductivity_by_axis_within_one_100_nm_grain_W_per_m_K": {"a": 4.0, "b": 4.0, "c": 0.41}, "frequency_below_which_heat_is_carried_in_100_nm_grains_cm-1": {"50%": 60, "90%": 93}, "percent_of_heat_by_the_lowest_three_branches_in_100_nm_grains": 15, "lattice_thermal_diffusivity_mm2_per_s": 2.5, "isochoric_heat_capacity_MJ_per_m3_K": 1.64, "heat_carriers": {"median_free_path_nm": 32, "median_speed_km_per_s": 2.1, "median_lifetime_ps": 15, "percent_of_heat_capacity_that_carries_half_the_heat": 1.8}, "heat_carriers_along_the_best_direction": {"median_speed_km_per_s": 1.8, "median_lifetime_ps": 13, "percent_of_heat_capacity_that_carries_half_the_heat": 1.2}, "heat_carriers_along_the_worst_direction": {"median_speed_km_per_s": 1.7, "median_lifetime_ps": 54, "percent_of_heat_capacity_that_carries_half_the_heat": 0.06}, "frequency_below_which_heat_is_carried_cm-1": {"50%": 50, "90%": 84}, "percent_of_heat_by_frequency_cm-1": {"0 to 20": 12, "20 to 40": 23, "40 to 60": 23, "60 to 80": 30, "80 to 100": 6, "100 to 120": 1, "over 120": 5}, "percent_of_heat_by_branch": {"1": 7, "2": 10, "3": 5, "4": 7, "5": 7, "6": 10, "7 to 42": 54}, "modes_that_carry_the_most_heat": [{"branch": 9, "at": "q = (1/13, 0, 0)", "equivalent_wavevectors": 6, "frequency_cm-1": 36, "speed_km_per_s": 4.1, "lifetime_ps": 29, "percent_of_heat": 4.0}, {"branch": 2, "at": "q = (1/13, 0, 0)", "equivalent_wavevectors": 6, "frequency_cm-1": 19, "speed_km_per_s": 2.4, "lifetime_ps": 83, "percent_of_heat": 3.8}, {"branch": 13, "at": "q = (1/13, 1/13, 1/3)", "equivalent_wavevectors": 12, "frequency_cm-1": 71, "speed_km_per_s": 4.0, "lifetime_ps": 21, "percent_of_heat": 3.0}, {"branch": 2, "at": "q = (1/13, 0, 1/3)", "equivalent_wavevectors": 6, "frequency_cm-1": 21, "speed_km_per_s": 2.2, "lifetime_ps": 81, "percent_of_heat": 2.7}, {"branch": 13, "at": "q = (0, 1/13, 1/3)", "equivalent_wavevectors": 6, "frequency_cm-1": 47, "speed_km_per_s": 4.2, "lifetime_ps": 23, "percent_of_heat": 1.9}, {"branch": 13, "at": "q = (1/13, 0, 0)", "equivalent_wavevectors": 6, "frequency_cm-1": 47, "speed_km_per_s": 4.3, "lifetime_ps": 22, "percent_of_heat": 1.8}, {"branch": 1, "at": "q = (1/13, 0, 0)", "equivalent_wavevectors": 6, "frequency_cm-1": 10, "speed_km_per_s": 1.6, "lifetime_ps": 72, "percent_of_heat": 1.7}, {"branch": 13, "at": "q = (1/13, 0, 1/3)", "equivalent_wavevectors": 6, "frequency_cm-1": 47, "speed_km_per_s": 4.2, "lifetime_ps": 21, "percent_of_heat": 1.7}], "heat_capacity_weighted_anharmonic_linewidth_percent_of_frequency": 6.6, "cubic_forces_at_classical_thermal_displacements_percent_of_harmonic": 20, "four_phonon_percent_of_heat_carrying_phonons_scattering": 11, "tunnelling_percent_of_conductivity": 3}, "ground_state": {"method": "r²SCAN+rVV10", "program": "dft", "energy_above_hull_meV_per_atom": 83, "magnetic_order": "none"}, "notes_on_the_results": {"notes": ["The conductivity would be 14% higher without four-phonon scattering, and 4% lower in the relaxation-time approximation.", "Our own correction for the longest sound waves, which phono3py's mesh samples poorly, gives 9% of the conductivity.", "The grains' walls are taken to scatter every phonon. The conductivity in grains includes 0.12 W/(m K) of tunnelling, which was calculated again with the walls' scattering added to the modes' widths. The values by axis within one grain include tunnelling.", "By the fitted force constants, the lowest optical mode at Γ is 17 cm⁻¹, moving the atoms mostly perpendicular to c, with 47% of its kinetic energy on In (44% on In2), 27% on Zn and 25% on S (13% on S4 and 11% on S2); and the lowest mode of the waves that double the cell, at A, is 9 cm⁻¹, moving the atoms mostly perpendicular to c, with 37% of its kinetic energy on In (33% on In1), 32% on S (15% on S4) and 30% on Zn. Under 40 cm⁻¹ the fit can be off by tens of cm⁻¹, and can hide a weak instability. A mode can be low because its atoms are heavy, so these shares needn't show which atom is held most loosely.", "At 300 K its phonons are strongly damped. Heat then also shifts their frequencies, which is left out, and can change the value by a third or more.", "In its harmonic spectrum, by frozen waves, a mode at Γ or on the zone's boundary is too soft, beside the calculation's noise, to be sure of its frequency or that it's real.", "The remaining notes are on the crystal's structure and ground state.", "The crystal's relaxation moved far from the starting structure.", "The crystal lies 83 meV per atom above another structure of this formula, one from the Materials Project in space group Fd-3m.", "At its size, the gap in r²SCAN+rVV10 is typically 20 to 40% too narrow, by our tests, and can be under half the real one."]}, "run_times": {"this_property": ["Drawing of randomly displaced supercells: 2 s on 4 vCPUs (AMD EPYC).", "r²SCAN+rVV10 single point, 90 runs: from 7 s (42 atoms, 9 k-points) to 20 s (70 atoms, 12 k-points) on 16 vCPUs (AMD EPYC), summing to 19 min.", "r²SCAN DFPT permittivity and Born charges with their ground state (14 atoms, 144 k-points, 441-point k-mesh for the density and further k-points of its own for the field's response): 1.8 min on 16 vCPUs (AMD EPYC).", "phono3py and FourPhonon, phonon Boltzmann transport with three-phonon scattering and randomly sampled four-phonon processes, after a fit of force constants to given forces (14 atoms, 507 three-phonon q-points): 4.5 min on 16 vCPUs (AMD EPYC).", "Together these used 6.8 vCPU-hours."]}}